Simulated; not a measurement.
{"step": "Al(acac)(CH3)2* → Al(CH3)2* + acac*", "abbreviations": {"acac": "acetylacetonate, C5H7O2"}, "face": "Ru(0001)", "about": "Part of a network of reactions for the thermal atomic layer deposition of Ru on itself. The slab was cut from the crystal at rev-vdW-DF2's lattice (a = 2.711, c = 4.276 Å), and is 6.4 Å thick, with its lowest 50% of atoms held. In rev-vdW-DF2's tests of this slab with Cl, CO and an adatom, a finer k-mesh than the energies' moved an energy of adsorption by up to 0.01 eV (0.5%), a wider cell (where the site was the same) by 0.01 eV (0.6%), and more held layers by 0.07 eV (3.3%), where the percentages are of those energies' mean size.", "method": "Plane-wave PAW DFT in our DFT code. rev-vdW-DF2 made the structures and vibrations, from starts that learned potentials proposed, and r²SCAN+rVV10, optB88-vdW and RPBE are single points on those structures. optB88-vdW is close kin to rev-vdW-DF2, so their agreement shows little, and RPBE has no dispersion, so it binds large fragments too weakly. A star marks what is adsorbed. Each fragment is alone in its cell on a clean face, where a film that grows is crowded and rough. Energies are electronic, with no zero-point energy unless they say so. The slab is Ru100, with its lowest 50 atoms held, in a cell of 1.59 nm² by 25 Å, with a dipole correction. Its k-mesh is 2×2 shifted for structures and 3×3 shifted for energies, which are extrapolated from a Gaussian smearing of 0.2 eV. Each energy had a search for lower electronic states. rev-vdW-DF2's also tested for a magnet, and the other methods have spin only where it found one. Wavenumbers are with the slab held still, so by the reduced mass the stretch of a bond to one of its atoms is too low, by up to about half where that atom is much the lighter. Reactants and products are each at their lowest found, and apart, from runs that aren't among those timed here. Free molecules and solids were relaxed in rev-vdW-DF2 too, in cells and meshes of their own, and each method has one cutoff for them and the slab. Atoms count as bonded within 1.22 times the sum of their covalent radii plus 0.1 Å, and hollows of different stacking aren't told apart.", "search": "The learned potential PET-MAD began 64 scans, and refined the lowest. Another learned potential climbed from 32 copies of the lowest tops. DFT tried 4 of the lowest paths, and a lower one may exist. Moves between sites and conformers are taken to be faster than the step. One calculator jumped between all these structures, which is the likely cause of any warning on its trajectory's energy.", "known_errors": ["Against 15 barriers of small molecules on Ru, Rh, Ir and NiAl, derived from measurements (three are those of functionals that match molecular beams, one of them RPBE), the mean absolute error was 0.41 eV (46% of the mean size) in rev-vdW-DF2, 0.50 (55%) in r²SCAN+rVV10, 0.35 (39%) in optB88-vdW and 0.16 (18%) in RPBE. On average rev-vdW-DF2 put the 7 from the gas 0.56 eV (77%) too low, the 5 splittings on the surface 0.29 eV (31%) too low and the 3 recombinations 0.28 eV (22%) too high. In rev-vdW-DF2, 29 differences between them of over 0.2 eV (0.87 on average) were 58% off, and 86% had the right sign. So rev-vdW-DF2 missed our pass mark (0.2 eV and 25%, with differences under 50% off and 85% right in sign). RPBE met it. Trends between faces are barely tested. No measured case had a halogen, a precursor or a large ligand, or was on Mo or a silicide.", "In all 26 whole reactions that were checked against tabulated enthalpies (of metal halides, carbonyls and RuO₄), all four methods put the way from the gaseous precursor to the film too far uphill, by a mean 1.6 to 1.9 eV a molecule (47% to 57% of the mean size). Their spread doesn't show this error, and how it's shared among the steps is unknown.", "A random 162 steps were searched again on PET-MAD alone, about three times as hard and from another seed. In rev-vdW-DF2 its top was over 0.1 eV lower (about 14% of a typical barrier) in 24, and that much higher in 11. Only 10 of the lower ones were converged saddles that lead to the products, and those were at most 0.5 eV lower.", "As a test of the program alone, VASP made r²SCAN+rVV10 single points on the same structures for 1099 steps of smaller fragments without spin. Its barriers differed from our DFT code's by a mean 0.004 eV (0.6% of their mean size), and by at most 0.03."], "outcome": "On the lowest proposed path DFT couldn't converge this step's saddle, so the barrier is only an estimate, which may be too high or too low. The top is no stationary point: DFT relaxed it with its reacting coordinates held where PET-MAD's path was highest, and with springs on any other bond within the adsorbate that was about to part. Its distances from the slab were held too, as a first relaxation slid away from that point or was otherwise unsound. ", "reaction_energy_eV": {"rev-vdW-DF2": 0.67, "r²SCAN+rVV10": 0.75, "optB88-vdW": 0.81, "RPBE": 0.5, "range": "0.31 eV, 45% of their mean size (0.14 eV without RPBE)", "signs": "agree"}, "in_rev-vdW-DF2": {"apart": {"Al(acac)(CH3)2*": "Al to 1 Ru; C to 1 Ru (×4); H to 1 Ru; O to 1 Ru (×2)", "Al(CH3)2*": "Al to 3 Ru; C to 1 Ru", "acac*": "C to 1 Ru (×2); O to 2 Ru (×2); C to 2 Ru"}, "at_the_top": {"bonds_to_the_slab_Å": {"Al1–Ru(s)": [2.44, 2.55, 3.12], "C2–Ru(s)": [2.33], "C14–Ru(s)": [2.28], "O15–Ru(s)": [2.08], "C16–Ru(s)": [2.19], "C18–Ru(s)": [2.29], "O23–Ru(s)": [2.05]}, "own_bonds_Å": {"Al1–C2": 2.12, "Al1–C6": 1.95, "C10–C14": 1.51, "C14–O15": 1.33, "C14–C16": 1.45, "C16–C18": 1.47, "C18–C19": 1.52, "C18–O23": 1.36}, "bader_charge_e": -0.14, "bader_charges_e": {"Al1": 2.06, "C2": -0.6, "C6": -0.7, "C10": 0.01, "C14": 0.57, "O15": -1.05, "C16": -0.13, "C18": 0.49, "C19": 0.03, "O23": -1.07}, "work_function_eV": {"clean": 5.29, "with_it": 4.64}, "d_band_centre_of_the_bonded_atoms_when_clean_eV": -1.46, "largest_move_of_a_slab_atom_Å": 0.12, "wavenumbers_cm-1": "114i 52 65 69 87 93 107 127 142 151 166 194 220 224 244 254 261 272 290 295 360 405 414 421 489 509 561 588 631 649 671 688 799 826 885 936 966 981 986 1082 1147 1166 1176 1206 1248 1336 1337 1346 1361 1364 1381 1391 1403 1410 1415 1420 2835 2853 2897 2898 2929 2929 2979 2987 3007 3008 3017 3022 3030"}}, "notes": ["Whatever has over nine atoms other than H is in a wider cell than the rest. Each energy is taken against its own cell's clean slab.", "Past the top further bonds part, to give Al(CH3)* + acac* + CH3*, so the path doesn't end at the equation's products, and any backward rate follows only from detailed balance.", "In RPBE the reactant lies above the free molecule at this structure, so that method's rates here mean little.", "No barrier was sought between the gas and its adsorbed state."], "doubts": ["Some of these results are doubtful; see the notes after them."], "notes_on_the_results": {"doubts": ["Al(acac)(CH3)2* has a pose 0.23 eV lower in rev-vdW-DF2 that counts as broken, though its Al–C distance is only 2.74 Å, so its energy depends on where a bond is taken to end."]}, "run_times": ["a search for a fragment's poses with the learned potential PET-MAD (123 atoms): 1,052 s on 16 vCPUs (AMD EPYC).", "a search for a step's saddles with the learned potential PET-MAD (123 atoms): 5,778 s on 16 vCPUs (AMD EPYC).", "rev-vdW-DF2 search for a saddle and its ends in our DFT code, with the learned potential PET-MAD choosing the steps (123 atoms): 25,889 s on 16 vCPUs (Intel Xeon).", "rev-vdW-DF2 relaxation of a slab in our DFT code (100 atoms): 82 s on 16 vCPUs (AMD EPYC).", "rev-vdW-DF2 single point on a slab in our DFT code, with a search for lower electronic states, 2 runs (100 atoms): 47 to 779 s each on 16 vCPUs (AMD EPYC).", "r²SCAN+rVV10 single point on a slab in our DFT code, with a search for lower electronic states, 2 runs (100 to 123 atoms): 266 to 556 s each on 16 vCPUs (AMD EPYC, Intel Xeon).", "optB88-vdW single point on a slab in our DFT code, with a search for lower electronic states, 2 runs (100 to 123 atoms): 78 to 389 s each on 16 vCPUs (AMD EPYC, Intel Xeon).", "RPBE single point on a slab in our DFT code, with a search for lower electronic states, 2 runs (100 to 123 atoms): 54 to 120 s each on 16 vCPUs (AMD EPYC).", "searches for saddles and their ends with a learned potential, and not DFT (123 atoms): 40 s on one shared H100.", "rev-vdW-DF2 relaxation of a held top in our DFT code, with the learned potential PET-MAD choosing the steps (123 atoms): 302 s on 16 vCPUs (Intel Xeon).", "a run of our DFT code that needed more memory (123 atoms): 942 s on 16 vCPUs (AMD EPYC).", "rev-vdW-DF2 single point on a slab in our DFT code, with a search for lower electronic states (123 atoms): 1,298 s on 32 vCPUs (Intel Xeon).", "rev-vdW-DF2 force constants of an adsorbate by finite differences in our DFT code, 4 runs (123 atoms): 1,085 to 4,677 s each on 16 vCPUs (AMD EPYC, Intel Xeon)."]}